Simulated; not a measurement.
{"formula": "YSc3Rh4", "space_group": "R-3m", "property": "orbital make-up of the electronic states", "method": {"name": "r²SCAN, with Löwdin's projections of the states", "program": "our DFT code", "known_error": "In our tests on 61 crystals, our DFT code and VASP agreed within 0.05 eV on a centre and 1 point on a share nine times in ten, but another choice of orbitals often changes a share by 10 to 60% of itself, and typically moves a centre by 0.1 eV, or by 0.3 for an early metal's d and 0.7 for a metal's p."}, "notes": ["Our DFT code projects the states on free atoms' orbitals, made orthogonal by Löwdin's method, and our own script averages over energy, so counts and shares are approximate.", "A shell's centre is the mean energy of the middle 80% of its filled states, over all its element's atoms, and its marks are the means around their 10% and 90% points. Its count includes its share of the bonds, so a formally empty shell has one too.", "Energies are from the Fermi level, and states are counted down to −12 eV, or −17 for Y 4d and Sc 3d. A shell may have gaps between its marks, so its centre is a mean and needn't be a level. Weight in a distant band can pull a mark far out, and the centre too.", "Densities of states are of both spins, and are converged to about 5%, except beside narrow peaks and in dips. Those at the Fermi level are averaged over about 0.1 eV, so beside a steep edge they take in its tail.", "The rest of the states lies in shells that aren't named, such as most elements' outer s, or in no orbital, as between the atoms. Most metals' empty p shells aren't projected on, so their neighbours' counts and shares take in part of that weight.", "The d shells of Y and Sc are wide enough to take in part of the neighbours' states, so their weight in the filled states and at the Fermi level can be too high."], "structure": {"cell": {"a": 4.609, "c": 22.706}, "sites": [["Y", "3a", 0, 0, 0], ["Sc", "3b", 0, 0, 0.5], ["Sc", "6c", 0, 0, 0.2471], ["Rh", "6c", 0, 0, 0.1275], ["Rh", "6c", 0, 0, 0.3785]], "relaxed_in": "r²SCAN", "starting_structure": "a calculated one from the Alexandria database"}, "values": {"filled_shells": {"Y 4d": {"electrons_per_atom": 2.1, "centre_eV": -2.88, "lower_mark_eV": -4.2, "upper_mark_eV": -0.8}, "Sc 3d": {"electrons_per_atom": 1.7, "centre_eV": -2.64, "lower_mark_eV": -4.1, "upper_mark_eV": -0.7}, "Rh 4d": {"electrons_per_atom": 8.4, "centre_eV": -2.84, "lower_mark_eV": -4.0, "upper_mark_eV": -1.7}}, "states_at_the_fermi_level_per_eV_per_atom": 0.32, "mean_states_per_eV_per_atom_in_ranges_from_the_fermi_level": {"−1.5 to 0 eV": 0.4, "−0.3 to 0 eV": 0.28, "0 to 0.3 eV": 0.44, "0 to 1.5 eV": 0.76}, "shares_at_the_fermi_level_percent": {"Rh 4d": 42, "Sc 3d": 28, "Y 4d": 9, "the rest": 21}, "states_at_the_fermi_level_per_eV_per_atom_of_its_element": {"Y 4d": 0.23, "Sc 3d": 0.24, "Rh 4d": 0.27}}, "ground_state": {"method": "r²SCAN", "program": "our DFT code", "energy_above_hull_meV_per_atom": 26, "magnetic_order": "none"}, "notes_on_the_results": {"notes": ["Within 1.5 eV of the Fermi level the density of states, per eV and atom and averaged over about 0.1 eV, is highest (1.20) at the upper end of that range. Within 1.5 eV of the Fermi level it is lowest (0.27) at −0.25 eV."]}, "run_times": {"this_property": ["Our DFT code, r²SCAN single point with density of states (8 atoms, 9×9×9 k-mesh, 17×17×17 k-mesh for the density of states): 33 s on 16 vCPUs (AMD EPYC)."]}}